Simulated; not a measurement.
{"property": "XPS core-level shifts at a defect", "host": "diamond", "formula": "C", "space_group": "Fd-3m", "defect": "a vacancy of C next to a vacancy of C", "symbol": "v_C–v_C(+2)", "charge": 2, "method": "Every value is calculated by DFT, and not measured, in the plane-wave PAW program VASP 6.6.1. The cell has 216 sites, on a lattice from r²SCAN in our DFT code, with one mean-value k-point, a cutoff of 410 eV and the PAW files C. The start is the lowest state of this charge in an earlier search of many sites, shapes and spins, in r²SCAN and HSE06. Its relaxation is in the meta-GGA r²SCAN, as a closed shell. That state's bonds, charges and core levels are used to choose at most three atoms, within 5.5 Å of the defect. On that structure, r²SCAN, the screened hybrid HSE06 and the GGA PBEsol give each one's binding energy as the difference of two total energies (ΔSCF), without and with a whole core hole. Its electron leaves the cell, the valence electrons relax, and the atoms and the other core electrons are held. The hole has no spin, and there is no spin–orbit coupling. Such an energy holds a constant of the PAW file, so only its shift is given, from a reference in the same supercell. Our own code aligns each cell with the perfect one by its far atoms' core levels, and takes out the potential of a charged defect's images, as Kumagai and Oba's point charges (Phys. Rev. B 89, 195205) in the crystal's calculated static permittivity. The warm-ups start from neutral atoms' density, which in a charged cell draws a harmless warning from VASP's mixer (BRMIX).", "definitions": "A positive shift is to a higher binding energy. It's that between two peaks of one sample, with one Fermi level, in the limit of few defects. A defect that moves the Fermi level also moves all the peaks together, which isn't counted. A charged defect's own potential is counted, with no screening by free carriers or by a nearby defect of the other sign. The initial-state part is from the Kohn–Sham core level in the ground state, and the screening part is the rest, which is negative where the electrons screen the hole better than at the reference. The final state is the one that an SCF with a closed shell reached, and there are no satellites, widths or intensities. Few atoms lie beside a dilute defect, so a shift doesn't show that its peak could be seen. A small v is a vacancy.", "lab_check": "This method missed its lab check, whose mark was a mean miss of 25%. On 36 shifts of a host's atom with one or two known bonds changed, r²SCAN's mean miss was 0.63 eV, or 56% of the measured shifts' mean size (59% in HSE06 and 52% in PBEsol). Of the 34 that were measured at 0.3 eV or more, it gave 33 the right sign and 1 almost no shift, but it gave the smaller shift of Si–H in silicon the wrong sign. All are lines of O, C, Si, Ge or As, so no metal's line was checked, and none was measured at a lone defect in a bulk crystal. They are of the same bond at a surface, at an interface or in a film, where its strain, screening and charge differ. Our shift was too large in 13 of the 14 where our defect was charged (mostly O–H), and too small in 15 of the 22 where it was neutral. On 6 shifts between two forms of a guest, mostly in heavily doped or implanted samples, r²SCAN's mean miss was 2.55 eV (89%), with every sign right. Most of that miss is from two shifts in SiO₂ between forms of opposite charge, which it made about 2.5 times too large.", "known_error": "In our tests in r²SCAN, a cell about twice as large moved 35 shifts at 16 charged defects by a mean 0.02 eV (1.5% of their mean size) and at most 0.08, and 12 shifts at 6 neutral ones by a mean 0.04 eV (6%) and at most 0.15, at a deep defect in silicon. A cutoff of 600 eV with harder PAW files for the light elements moved 20 shifts by a mean 0.01 eV (0.7%). Like atoms' core levels in the perfect cells differ by up to 0.04 eV, and mostly by under 0.01, so a shift of under 0.1 eV means little. Searching 61 defects again, with three times the random moves, found a lower state at 7 of their 183 stable charges (4%).", "notes": ["With one k-point, atoms that should be alike beside a deep defect in silicon can differ in their places and shifts, and the most shifted of them is the one given. This host has shown the same error."], "lines": [{"line": "C 1s", "atom": "C2", "which": "the C whose bonds the defect changes most, or one of several such, which is on or near a site of its own, 1.6 Å from the nearest part of the defect", "neighbours_in_r²SCAN": "3 C at 1.48 to 1.50 Å", "against": "the line of C in the perfect crystal", "no_value": {"r²SCAN": "With the core hole, the far atoms feel about half of the usual charge or less, by a rough test of ours. So unless a filled defect level is only polarised, the valence band may have given the defect much of an electron, leaving a hole spread over the cell, whose energy this cell can't give."}}], "structure_in_r²SCAN": {"shape": "A 4-fold site of C is empty. A 4-fold site of C is empty. The two empty sites are 1.54 Å apart.", "largest_force_eV_per_Å": 0.02, "triplet_above_the_closed_shell_at_this_structure_and_k_point_eV": 1.01, "nearest_and_most_shifted_atoms": {"columns": "atom, x, y and z (Å from the defect's middle), and initial-state shift (eV; C 1s) from its own site in the perfect crystal, or for one of the defect's own atoms from its reference", "rows": ["C1 -1.408 0.478 1.408 +1.95", "C2 1.408 -0.478 -1.408 +1.95", "C3 1.410 1.407 0.478 +1.83", "C4 -1.410 -1.407 -0.479 +1.83", "C5 0.480 -1.408 1.411 +1.84", "C6 -0.479 1.408 -1.411 +1.84", "C7 2.201 0.439 1.301 +1.51", "C8 0.440 2.200 1.302 +1.50", "C9 1.302 -0.439 2.201 +1.51", "C10 -1.302 2.200 -0.440 +1.50", "C11 -2.201 -0.438 -1.302 +1.51", "C12 -0.440 -2.200 -1.303 +1.50", "C13 -1.302 0.439 -2.201 +1.51", "C14 1.303 -2.200 0.440 +1.51", "C15 -0.438 1.302 2.201 +1.52", "C16 -2.201 1.303 0.438 +1.51", "C17 0.438 -1.302 -2.201 +1.52"]}, "primitive_cell_Å": ["0.0000 1.7799 -1.7799", "-1.7799 -1.7799 0.0000", "0.0000 1.7799 1.7799"], "supercell_matrix": [[-3, 0, 3], [-3, 0, -3], [-3, -6, -3]], "nearest_image_Å": 10.7}, "run_times": ["r²SCAN relaxation in VASP, with core levels and a triplet's single point (214 atoms): 423 s on 16 vCPUs (AMD EPYC).", "r²SCAN relaxation of the perfect cell in VASP, with core levels and Bader charges (216 atoms): 156 s on 16 vCPUs (AMD EPYC).", "r²SCAN single point in VASP, and its Bader charges in critic2 (216 atoms): 141 s on 16 vCPUs (AMD EPYC).", "r²SCAN single points without a core hole and with each, in VASP, from a semilocal warm-up, 2 runs (214 to 216 atoms): 201 to 210 s each on 16 vCPUs (AMD EPYC, Intel Xeon)."]}